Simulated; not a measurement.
{"formula": "Sr2MgCu6Zn", "space_group": "C2/m", "property": "optical response and colour of a metal", "method": {"name": "r²SCAN", "program": "dft", "known_error": "In our tests on 21 metals, its reflectance near 633 nm missed the measured one by 4 percentage points in the median, but by 19 to 28 in copper, TiN and AuAl₂, and in an earlier test by 38 in VN."}, "notes": ["The spectrum is that of independent particles, without local fields or spin–orbit coupling. The free electrons' damping isn't calculated, but taken as 0.1 eV. The transitions between bands are smeared by 0.1 eV, and their lifetimes, which would smooth peaks and dips, are left out.", "A reflectance is a flat surface's at normal incidence, and the colour is that of its mirror reflection in daylight. They and ε are means over polarisations. The film is free-standing and has that mean ε, and the sunlight is AM1.5G. The sphere is far smaller than the wavelength, and a value for a range is a mean over photon energy.", "r²SCAN puts the filled d bands of Cu too high, so any transitions from them begin too low, in a true metal by some tenths of an eV.", "The lowest plasmon is taken as the first energy at which ε₁ rises through zero with an ε₂ under 2, or under 5 if that zero is sharp. The strongest peak of energy loss can lie far higher. Over 8 eV ε₁ often grazes zero, so the plasmon can be many eV wide, and another zero could have counted. Its energy hasn't been tested against measurement."], "structure": {"cell": {"a": 12.535, "b": 4.962, "c": 8.663, "beta": 132.7}, "sites": [["Sr", "4i", 0.2405, 0, 0.7988], ["Mg", "2a", 0, 0, 0], ["Cu", "4i", 0.2491, 0, 0.4274], ["Cu", "8j", 0.0337, 0.2516, 0.2915], ["Zn", "2d", 0, 0.5, 0.5]], "relaxed_in": "r²SCAN", "starting_structure": "a calculated one from the Alexandria database"}, "values": {"unscreened_plasma_energy_of_free_electrons_eV": 4.11, "least_unscreened_plasma_energy_over_polarisations_eV": 3.56, "polarisation_of_plasmon_and_onset": "in the direction in which the crystal conducts best", "lowest_plasmon_eV": 9.24, "interband_onset_eV": null, "reflectance_percent": {"450 nm": 55, "550 nm": 69, "633 nm": 73, "650 nm": 73}, "permittivity_at_633_nm": {"ε1": -13, "ε2": 12}, "interband_ε2": {"0.5 eV": 95, "0.75 eV": 49, "1 eV": 34, "1.25 eV": 25, "1.5 eV": 21, "2 eV": 11, "3 eV": 5.9, "5 eV": 3.7}, "plasmonic_quality_−ε1/ε2_at_633_nm": 1.1, "colour_CIELAB": {"L*": 87, "a*": -2, "b*": 12, "C*": 12}, "sunlight_absorbed_by_an_opaque_piece_percent": 30, "daylight_through_a_10_nm_film_percent": 38, "width_of_hyperbolic_range_eV": 0.0, "absorption_of_a_small_sphere_in_water_um2_per_um3": {"400 to 700 nm": 30, "700 to 1350 nm": 4.5}, "mean_interband_ε2_from_800_to_2500_nm": 40}, "ground_state": {"method": "r²SCAN", "program": "dft", "energy_above_hull_meV_per_atom": 85, "magnetic_order": "none"}, "notes_on_the_results": {"notes": ["The free electrons' plasma energy is 4.11 eV (4.8 along b, 3.8 at 21° from c and 3.6 at 64° from a). The plasmon is given for light polarised in the direction in which the crystal conducts best. With the transitions between bands, the lowest plasmon lies at 9.24 eV, where that polarisation's ε₁ rises through zero and ε₂, with the free electrons' part, is 1.1.", "For light polarised in the direction in which the crystal conducts best, the ε₂ of the transitions between bands is already over 1 at 0.3 eV, the lowest energy that is looked at, so no onset is given. A clear window, in which it stays under 1 just above the plasmon, is looked for only where the plasmon lies under 5 eV.", "At 633 nm, depending on the polarisation, the reflectance runs from 70 to 78%, a contrast of 8 points.", "The absorption of a small sphere of it in water has no strong, clear peak between 0.5 and 5 eV, but rises to 109 μm² per μm³ by 5 eV. The sphere's plasmon needs ε₁ near −3.5 and a small ε₂."]}, "run_times": {"this_property": ["r²SCAN single point with independent-particle optics (10 atoms, 320 k-points, 80-point k-mesh for the optics, 147 bands, k·p interpolation between the k-points): 55 s on 16 vCPUs (Intel Xeon)."]}}